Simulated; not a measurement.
{"formula": "HoAu2", "space_group": "I4/mmm", "property": "surface energy and work function", "of": {"face": "(0 0 1)", "termination": "Au, with Ho at 1.48 Å beneath it as cut"}, "method": {"name": "r²SCAN on a slab", "program": "our DFT code", "known_error": "In our r²SCAN tests, work functions were 0.2 eV too low on average and up to 0.7 (37 faces of 16 crystals), and five elements' mean surface energies within 21% of measurement; compounds' are untested."}, "notes": ["The surface stress is rough: in our test on one face of a metal, it went from 0.8 to 1.9 N/m with the mesh and the thickness.", "The cut breaks 29.2 Au–Au (3.03 Å) and 14.6 Ho–Au (3.00 Å) bonds per nm², for the two new faces together.", "The slab is bare and stoichiometric. A learned potential (PET-OMat) chose its cut and starting positions, from which r²SCAN relaxed it. A reconstruction may have been missed, and no other thickness was tried.", "The values leave out spin–orbit coupling.", "The remaining notes are on the crystal's structure and ground state.", "Ho is calculated as trivalent, with its 4f electrons held in the core, so their moment and levels are left out. Its PAW file is pslibrary's, regenerated with an added f projector that was set by agreement with VASP.", "The ground state's values with spin–orbit coupling are our DFT code's without it, plus the changes that VASP finds in r²SCAN, since our DFT code can't add it with our PAW files that hold 4f electrons in the core."], "structure": {"cell": {"a": 3.701, "c": 8.955}, "sites": [["Ho", "2a", 0, 0, 0], ["Au", "4e", 0, 0, 0.3352]], "relaxed_in": "r²SCAN", "starting_structure": "a measured one from the Crystallography Open Database", "slab": {"atoms": 9, "thickness_A": 13.4, "surface_cell": {"a": 3.7, "b": 3.7, "gamma": 90.0}}}, "values": {"surface_energy_J_per_m2": 1.38, "work_function_eV": 4.69, "tensile_surface_stress_averaged_over_directions_N_per_m": 1.4, "outer_atoms_move_out_from_slab_middle_A": {"Au": -0.02}}, "ground_state": {"method": "r²SCAN", "program": "our DFT code", "energy_above_hull_meV_per_atom": 0, "magnetic_order_without_4f_moments": "none"}, "run_times": {"this_property": ["The learned potential PET-OMat, first guess at the structure, which DFT may not use (3 atoms): 9 s on 4 vCPUs (Intel Xeon).", "The learned potential PET-OMat, screening and relaxations of candidate slabs, 3 runs (at most 112 atoms): from 15 s (1 face) to 54 s (12 faces) on 16 vCPUs (AMD EPYC), summing to 88 s.", "Our DFT code, r²SCAN relaxation in a fixed cell, 2 runs (cell with vacuum): 19 s (18 atoms, 49 k-points, 3 steps) and 23 s (15 atoms, 100 k-points, 4 steps) on 16 vCPUs (Intel Xeon).", "Our DFT code, r²SCAN relaxation in a fixed cell (9 atoms, 100 k-points, cell with vacuum, 4 steps): 20 s on 4 vCPUs (Intel Xeon).", "Our DFT code, r²SCAN single point, 2 runs (cell with vacuum): 36 s (18 atoms, 121 k-points) and 1.8 min (15 atoms, 225 k-points) on 16 vCPUs (Intel Xeon).", "Our DFT code, r²SCAN single point, 4 runs: from 16 s (3 atoms, 15×15×15 k-mesh) to 36 s (3 atoms, 4,275 k-points) on 4 vCPUs (Intel Xeon), summing to 1.7 min.", "Together these used 81 vCPU-minutes.", "These runs were for 3 cuts of its faces together."]}}